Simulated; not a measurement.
{"formula": "BaPb4Zr2Ti3O15", "space_group": "Pm", "property": "relaxed structure and formation energy", "method": {"name": "r²SCAN", "program": "dft", "known_error": "On oxides and halides in our tests, it missed measured formation enthalpies by 0.07 eV per atom and volumes by 1% on average. Its competing phases and elements may have used any of our builds. Put on one zero, their energies agreed within 0.13 meV per atom in nine of ten, but about one magnetic run in fifty ended in another state."}, "notes": ["A learned potential took the relaxation's first steps, and DFT finished it. No distortion of lower symmetry was looked for, except any that an order of spins or orbitals brings, so the crystal may be unstable against one.", "The values with spin–orbit coupling rest on a further run, with no atom moved. All the others leave it out. In our tests on four compounds of Pb, formation energies lay 0.12 eV per atom below measured enthalpies on average without the coupling, and 0.03 below with it.", "The hull is built from a list of measured and predicted phases of these elements, in the same method. Most of those were relaxed by a learned potential and then loosely by DFT, which in a few left the potential's cell as it was.", "In our tests the cohesive energies of 22 transition metals missed by 0.4 eV per atom on average, and a compound carries its elements' errors in proportion.", "Without spin–orbit coupling, which lowers free atoms of Tl, Pb, Bi and Po, the cohesive energy is too high.", "A label such as Pb1 counts that element's sites, in the structure's order.", "Our list of phases has no other structure of this formula, so none was compared.", "The relaxed crystal is itself among the listed phases, one from the Materials Project.", "The gap in r²SCAN is typically 20 to 30% too narrow, by our tests."], "values": {"formation_energy_eV_per_atom": -2.771, "energy_above_hull_meV_per_atom": 26, "cohesive_energy_eV_per_atom": 6.03, "band_gap_eV": 2.61, "gap_is_direct": true, "least_direct_gap_eV": 2.61, "density_g_per_cm3": 7.43, "volume_Å3_per_atom": 13.7, "magnetic_order": "none", "formation_energy_with_spin_orbit_eV_per_atom": -2.72, "band_gap_with_spin_orbit_eV": 2.58, "least_direct_gap_with_spin_orbit_eV": 2.59, "dimensions_of_bonding": 3, "is_polar": true, "nearest_neighbours_Å": {"Ti–O": 1.75, "Zr–O": 1.97, "Pb–O": 2.4, "Ba–O": 2.79}, "neighbours": {"Ba": "12 O at 2.79 to 3.18 Å [BaO₁₂ cuboctahedron]", "Pb1": "6 O at 2.40 to 2.78 Å [2 more O at 3.03 Å]", "Pb2": "6 O at 2.47 to 2.83 Å [2 more O at 3.07 Å]", "Pb3": "8 O at 2.42 to 2.91 Å [1 more O at 3.25 Å]", "Pb4": "8 O (4 at 2.45 to 2.50 and 4 at 2.83 to 2.89 Å) [1 more O at 3.25 Å]", "Zr1 and Zr2": "6 O at 1.97 to 2.31 Å [ZrO₆ octahedron, uneven bonds, angles 79 to 101°]", "Ti1, Ti2 and Ti3": "6 O (5 at 1.75 to 2.05 and 1 at 2.50 to 2.53 Å) [TiO₆ octahedron, uneven bonds, angles 77 to 103°]", "O1 and O9": "2 Zr at 2.05 to 2.12 Å (159 to 163° apart) and 2 Pb at 2.47 to 2.64 Å", "O2": "2 Zr at 2.03 Å (164° apart), 1 Pb at 2.67 Å and 2 Ba at 2.79 and 3.18 Å", "O3, O4, O7 and O8": "2 Ti at 1.92 to 2.05 Å (156 to 160° apart) and 2 Pb at 2.40 to 2.52 Å", "O5": "2 Ti at 2.04 Å (163° apart), 1 Pb at 2.45 Å and 2 Ba at 2.81 and 3.09 Å", "O6": "1 Ti at 1.96 Å, 1 Zr at 2.11 Å (Ti–O–Zr 158°) and 2 Pb at 2.52 Å", "O10": "1 Ti at 1.90 Å, 1 Zr at 2.17 Å (Ti–O–Zr 170°) and 4 Ba (2 at 2.84 and 2 at 3.03 Å)", "O11 and O12": "2 Ti (1 at 1.75 and 1 at 2.52 to 2.53 Å) and 4 Pb at 2.78 to 2.91 Å", "O13": "2 Ti at 1.77 and 2.50 Å (179° apart), 2 Pb at 2.83 Å and 2 Ba at 2.83 Å", "O14": "2 Zr at 2.00 and 2.28 Å (174° apart) and 2 Ba at 2.83 Å", "O15": "2 Zr at 1.97 and 2.31 Å (176° apart) and 2 Pb at 2.83 Å"}, "shortest_distances_of_other_pairs_Å": {"Pb–Ti": 3.35, "Pb–Zr": 3.41, "Ba–Ti": 3.47, "Ba–Zr": 3.61, "Pb–Pb": 3.81, "Ti–Ti": 3.84, "Ba–Pb": 3.89}, "lowest_mixture_of_other_formulas": [{"formula": "PbTiO3", "space_group": "P4mm", "share_of_atoms": 0.4, "formation_energy_eV_per_atom": -2.544, "structure_is_from": "the Materials Project"}, {"formula": "ZrO2", "space_group": "P2_1/c", "share_of_atoms": 0.24, "formation_energy_eV_per_atom": -3.742, "structure_is_from": "the Materials Project"}, {"formula": "BaTiO3", "space_group": "R3m", "share_of_atoms": 0.2, "formation_energy_eV_per_atom": -3.408, "structure_is_from": "the Materials Project"}, {"formula": "PbO", "space_group": "P4/nmm", "share_of_atoms": 0.16, "formation_energy_eV_per_atom": -1.248, "structure_is_from": "the Materials Project"}], "energy_above_that_mixture_meV_per_atom": 26}, "structure": {"cell": {"a": 4.273, "b": 4.025, "c": 19.92, "beta": 90.25}, "sites": [["Ba", "1a", -0.0087, 0, -0.0001], ["Pb", "1a", 0.0627, 0, 0.5777], ["Pb", "1a", 0.0626, 0, 0.7863], ["Pb", "1a", 0.0656, 0, 0.3858], ["Pb", "1a", 0.0748, 0, 0.1944], ["Zr", "1b", 0.4893, 0.5, 0.8946], ["Zr", "1b", 0.499, 0.5, 0.6852], ["Ti", "1b", 0.5131, 0.5, 0.4843], ["Ti", "1b", 0.5179, 0.5, 0.2918], ["Ti", "1b", 0.5175, 0.5, 0.0984], ["O", "1a", 0.4109, 0, 0.6876], ["O", "1a", 0.4251, 0, 0.8957], ["O", "1a", 0.4278, 0, 0.4862], ["O", "1a", 0.434, 0, 0.2939], ["O", "1a", 0.4479, 0, 0.1015], ["O", "1b", 0.4173, 0.5, 0.5805], ["O", "1b", 0.4188, 0.5, 0.3892], ["O", "1b", 0.4224, 0.5, 0.1973], ["O", "1b", 0.4232, 0.5, 0.7904], ["O", "1b", 0.461, 0.5, 0.0036], ["O", "1b", 0.9227, 0.5, 0.4864], ["O", "1b", 0.9267, 0.5, 0.2936], ["O", "1b", 0.932, 0.5, 0.0993], ["O", "1b", 0.9574, 0.5, 0.9004], ["O", "1b", 0.9589, 0.5, 0.689]], "relaxed_in": "r²SCAN", "before_relaxation": {"source": "a calculated one from the Materials Project", "space_group": "Pm", "cell": {"a": 4.417, "b": 4.052, "c": 20.014, "beta": 90.16}, "sites": [["Ba", "1a", 0, 0, 0], ["Pb", "1a", 0.0719, 0, 0.58], ["Pb", "1a", 0.0728, 0, 0.7875], ["Pb", "1a", 0.0749, 0, 0.3876], ["Pb", "1a", 0.0811, 0, 0.1954], ["Zr", "1b", 0.5009, 0.5, 0.8952], ["Zr", "1b", 0.5088, 0.5, 0.6857], ["Ti", "1b", 0.5181, 0.5, 0.4848], ["Ti", "1b", 0.5198, 0.5, 0.292], ["Ti", "1b", 0.5219, 0.5, 0.0986], ["O", "1a", 0.4115, 0, 0.6865], ["O", "1a", 0.4236, 0, 0.8949], ["O", "1a", 0.4289, 0, 0.4862], ["O", "1a", 0.431, 0, 0.2936], ["O", "1a", 0.4465, 0, 0.1005], ["O", "1b", 0.4174, 0.5, 0.5807], ["O", "1b", 0.4178, 0.5, 0.3892], ["O", "1b", 0.4197, 0.5, 0.1969], ["O", "1b", 0.4232, 0.5, 0.7903], ["O", "1b", 0.459, 0.5, 0.0029], ["O", "1b", 0.9154, 0.5, 0.4867], ["O", "1b", 0.9165, 0.5, 0.2928], ["O", "1b", 0.923, 0.5, 0.0984], ["O", "1b", 0.955, 0.5, 0.8994], ["O", "1b", 0.9569, 0.5, 0.6886]]}}, "notes_on_the_results": {"notes": ["Through its 12 O, Ba shares faces with 4 Ba, 1 Pb, 4 Zr and 4 Ti, and corners with 4 Ba and 5 Pb. Through its 6 to 8 O, each Pb shares faces with 0 to 1 Ba, 0 to 4 Pb, 0 to 2 Zr and 0 to 4 Ti, edges with 0 to 2 Pb and 0 to 2 Zr, and corners with 0 to 3 Ba, 1 to 4 Pb, 0 to 2 Zr and 0 to 4 Ti. Through its 6 O, Zr1 shares faces with 4 Ba, edges with 2 Pb, and corners with 5 Zr (Zr–O–Zr 163 to 174°) and 1 Ti. Through its 6 O, Zr2 shares faces with 2 Pb, edges with 2 Pb, and corners with 2 Pb, 5 Zr (Zr–O–Zr 159 to 176°) and 1 Ti. Through its 6 O, Ti1 shares faces with 4 Pb, and corners with 4 Pb, 1 Zr and 5 Ti (Ti–O–Ti 156 to 178°). Through its 6 O, Ti2 shares faces with 4 Pb, and corners with 4 Pb and 6 Ti (Ti–O–Ti 156 to 178°). Through its 6 O, Ti3 shares faces with 4 Ba and 2 Pb, and corners with 2 Pb, 1 Zr and 5 Ti (Ti–O–Ti 156 to 179°).", "The formation energy is relative to bcc Ba, fcc Pb, ω-Zr (lower in r²SCAN than its usual form), ω-Ti (lower in r²SCAN than its usual form) and O₂ molecules.", "No moments survive from a start with parallel spins.", "The band gap is direct, at Γ. The valence bands are as high at the zone-boundary point k = (0, 0.5, 0.5), to within 0.01 eV. Here k is in the reciprocal axes of the conventional cell."]}, "run_times": {"relaxation_and_ground_state": ["The learned potential PET-MAD, first guess at the structure, which DFT may not use (25 atoms): 15 s on 4 vCPUs (AMD EPYC).", "r²SCAN single point, 2 runs (25 atoms): 27 s (30 k-points, spin-polarised) and 1.8 min (128 k-points) on 4 vCPUs.", "r²SCAN relaxation (25 atoms, 30 k-points, 9 steps): 52 s on 16 vCPUs (Intel Xeon).", "r²SCAN single point with band energies, 2 runs (25 atoms, 30 k-points): 17 s (bands at 30 k-points) and 25 s (bands at 74 k-points) on 16 vCPUs (Intel Xeon).", "r²SCAN single point with band energies (25 atoms, 30 k-points, bands at 10 k-points): 44 s on 4 vCPUs (Intel Xeon).", "r²SCAN single point (25 atoms, 25 k-points): 30 s on 4 vCPUs (Intel Xeon).", "r²SCAN+SOC single point with band energies (25 atoms, 25 k-points, bands at 12 k-points): 50 s on 16 vCPUs (Intel Xeon).", "Together these used 53 vCPU-minutes."]}}